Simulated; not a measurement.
{"formula": "Mn2Al4Si5O18", "space_group": "Cccm", "property": "magnetocrystalline anisotropy and orbital moments", "method": {"name": "r²SCAN with spin–orbit coupling, in the projected form, by second variation, without the spins' canting", "program": "dft", "known_error": "On insulators with first-row d³ or high-spin d⁵ ions in our tests, it missed the measured anisotropy by up to 0.35 meV per magnetic atom. On eight of those in the DFT code, second variation missed by up to 0.13 meV, which was half of that crystal's measured value, and gave the wrong sign for one with a tiny anisotropy. r²SCAN has no unique form for spins that can tilt. On 60 random magnets with small cells, in the DFT code but with older PAW data and coarser k-meshes, the spin–orbit part in its multicollinear form, which we trust less, differed from the projected form's by a median of 21%, and had the other sign for 6."}, "notes": ["These values belong to the calculated collinear order, which may well not be the real one, and another order would have others.", "In the calculated order, spins are opposed in all of the Mn–Mn pairs at 4.65 Å and in none at 5.68 Å. The real crystal's pattern can be another.", "Spin–orbit coupling is added to the collinear state by second variation. In r²SCAN the spin moments within atomic spheres are Mn ±4.28 μB. This calculation leaves out the U, so its moments and gap differ from the ground state's. Without spin–orbit coupling, and on a rough k-mesh, the gap is about 3.6 eV.", "The anisotropy is for 0 K, and includes the dipolar energy.", "The remaining notes are on the crystal's structure and ground state.", "In our tests on oxides of divalent Mn or Ni, the gap in r²SCAN with a U was mostly too narrow, by up to 1.8 eV.", "r²SCAN+U can choose the wrong magnetic order, or give one to a crystal that really has none."], "caution": "Some of these results are doubtful; see the notes after them.", "values": {"anisotropy_constant_MJ_per_m3": 0.0016, "anisotropy_energy_meV_per_magnetic_atom": 0.002, "hard_axis": "c", "direction_is_clear_of_the_known_error": false}, "structure": {"cell": {"a": 9.895, "b": 17.45, "c": 9.308}, "sites": [["Mn", "8h", 0, 0.1628, 0.25], ["Al", "8k", 0.25, 0.25, 0.25], ["Al", "8l", 0.1941, 0.9523, 0], ["Si", "4a", 0, 0, 0.25], ["Si", "8l", 0.0815, 0.6884, 0], ["Si", "8l", 0.2314, 0.365, 0], ["O", "8l", 0.0744, 0.3385, 0], ["O", "8l", 0.1864, 0.6192, 0], ["O", "8l", 0.2482, 0.455, 0], ["O", "16m", 0.0862, 0.0594, 0.3491], ["O", "16m", 0.106, 0.2574, 0.3586], ["O", "16m", 0.1973, 0.1736, 0.1417]], "relaxed_in": "r²SCAN+U (U = 1.7 eV on Mn)", "starting_structure": "a measured one from the Crystallography Open Database"}, "ground_state": {"method": "r²SCAN+U", "program": "dft", "energy_above_hull_meV_per_atom": 11, "magnetic_order": "antiferromagnetic", "kind_of_order_is_decided_in_this_method": false}, "notes_on_the_results": {"notes": ["The easiest direction comes out as b. Spins along a cost 0.0020 meV per magnetic atom more, and along c, the hardest, 0.0743. The barrier between the first two is K = 0.0016 MJ/m³. K is less than semilocal functionals usually miss by in an insulator, so which direction is easier isn't settled.", "In meV per magnetic atom, the energy along a less that along b is made of +0.0000 from spin–orbit coupling in second variation and +0.0020 from the dipolar fields between the atoms (without a sample's shape). Half the change in each element's spin–orbit energy is Mn +0.0005, Al −0.0001, Si +0.0002, O −0.0005. That splits what two elements cause together equally between them, and would add up to the first part if second order were exact.", "Orbital moments projected on orthogonalised (Löwdin) atomic orbitals are all under 0.002 μB.", "The elements' parts nearly cancel, so second variation may be far off a self-consistent result.", "The dipolar part is summed over the spin density of the run without spin–orbit coupling. It leaves out each atom's field on itself, taking an atom to be all the points that lie nearest to it. With touching spheres as the atoms, it would be +0.0001 meV per magnetic atom, in place of +0.0020.", "In its projected form, r²SCAN sees the spin density only along the direction that is being tested, so a tilt of the spins away from that direction has no exchange field. Symmetry lets the spins cant when they lie along some of these directions. The projected form leaves out the energy of that canting, which can exceed the whole anisotropy, and reverse its sign. Second variation in the multicollinear form, which includes canting but can also give an ion a false anisotropy, above all one of spin ½, would make the whole energy along a less that along b +0.0046 meV per magnetic atom, in place of +0.0020.", "The finest k-mesh has 216 points, with a smearing of 0.05 eV. The directions are compared by their free energies at that smearing. The PAW data and the cutoff, of 594 eV, are the defaults of the DFT code.", "The remaining notes are on the crystal's structure and ground state.", "Its volume ends 5% larger than in the measured structure from which it began, which is beyond the usual error.", "The magnetic order is undecided, since the lowest states are too close to rank with confidence.", "The gap depends on the order: in r²SCAN+U and on the same k-points, another state, with a net moment of 5.0 μB per formula unit, has a gap that is 0.11 eV narrower."]}, "run_times": {"this_property": ["r²SCAN single point (58 atoms, 3×3×3 k-mesh, spin-polarised): 27 s on 16 vCPUs (Intel Xeon).", "NumPy and SciPy, dipolar sum over the spin density: 38 s on 16 vCPUs (Intel Xeon).", "r²SCAN single point with force-theorem magnetic anisotropy, continued from the converged state, 2 runs (58 atoms, 3×3×3 k-mesh, 6×6×6 k-mesh for the non-self-consistent bands, spin-polarised): 4.1 to 5.6 min each on 16 vCPUs (Intel Xeon).", "Together these used 2.9 vCPU-hours."]}}